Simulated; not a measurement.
{"formula": "La3Pd6Ag2", "space_group": "Im-3m", "property": "relaxed structure and formation energy", "method": {"name": "r²SCAN", "program": "dft", "known_error": "On alloys and other crystals with few anions or none in our tests, it missed measured formation enthalpies by 0.05 eV per atom and volumes by 1.5% on average. Its competing phases and elements may have used any of our builds. Put on one zero, their energies agreed within 0.13 meV per atom in nine of ten, but about one magnetic run in fifty ended in another state."}, "notes": ["A learned potential took the relaxation's first steps, and DFT finished it. No distortion of lower symmetry was looked for, except any that an order of spins or orbitals brings, so the crystal may be unstable against one.", "The hull is built from a list of measured and predicted phases of these elements, in the same method. Most of those were relaxed by a learned potential and then loosely by DFT, which in a few left the potential's cell as it was.", "In our tests the cohesive energies of 22 transition metals missed by 0.4 eV per atom on average, and a compound carries its elements' errors in proportion.", "The states at the Fermi level are averaged over about 0.1 eV.", "The formation energy is relative to double hcp La, fcc Pd (ferromagnetic in r²SCAN, unlike the real metal; the moments lower that metal by about 10 meV per Pd atom) and fcc Ag.", "Our list of phases has no other structure of this formula, so none was compared."], "structure": {"cell": {"a": 9.789}, "sites": [["La", "12e", 0.3028, 0, 0], ["Pd", "24h", 0, 0.3447, 0.3447], ["Ag", "8c", 0.25, 0.25, 0.25]], "relaxed_in": "r²SCAN", "before_relaxation": {"source": "a calculated one from the Alexandria database", "space_group": "Im-3m", "cell": {"a": 9.856}, "sites": [["La", "12e", 0.3019, 0, 0], ["Pd", "24h", 0, 0.3454, 0.3454], ["Ag", "8c", 0.25, 0.25, 0.25]]}}, "values": {"formation_energy_eV_per_atom": -0.676, "energy_above_hull_meV_per_atom": 32, "cohesive_energy_eV_per_atom": 4.51, "band_gap_eV": 0.0, "states_at_fermi_level_per_eV_per_atom": 0.2, "unenhanced_sommerfeld_coefficient_mJ_per_K2_per_mol_of_atoms": 0.48, "density_g_per_cm3": 9.0, "volume_Å3_per_atom": 21.32, "magnetic_order": "none", "dimensions_of_bonding": 3, "is_polar": false, "nearest_neighbours_Å": {"Pd–Ag": 2.78, "La–Pd": 2.89}, "neighbours": {"La": "8 Pd (4 at 2.89 and 4 at 3.40 Å) and 4 Ag at 3.50 Å", "Pd": "2 Ag at 2.78 Å, 6 Pd (4 at 2.84 and 2 at 3.04 Å) and 4 La (2 at 2.89 and 2 at 3.40 Å)", "Ag": "6 Pd at 2.78 Å and 6 La at 3.50 Å [icosahedron]"}, "shortest_distances_of_other_pairs_Å": {"La–La": 3.86}, "lowest_mixture_of_other_formulas": [{"formula": "LaPd3", "space_group": "Pm-3m", "share_of_atoms": 0.545, "formation_energy_eV_per_atom": -0.82, "structure_is_from": "the Materials Project"}, {"formula": "LaPdAg", "space_group": "Pnma", "share_of_atoms": 0.409, "formation_energy_eV_per_atom": -0.636, "structure_is_by_analogy": true}, {"formula": "Ag", "share_of_atoms": 0.045}], "energy_above_that_mixture_meV_per_atom": 32}, "notes_on_the_results": {"notes": ["No lower state came from starting with parallel spins."]}, "run_times": {"relaxation_and_ground_state": ["The learned potential PET-MAD, first guess at the structure, which DFT may not use (22 atoms): 7 s on 4 vCPUs (AMD EPYC).", "r²SCAN single point, 3 runs (22 atoms): from 17 s (5×5×5 k-mesh, light settings) to 36 s (6×6×6 k-mesh) on 4 vCPUs (Intel Xeon), summing to 83 s.", "r²SCAN single point, 2 runs (22 atoms, 5×5×5 k-mesh, spin-polarised, light settings): 6 s each on 16 vCPUs (AMD EPYC).", "r²SCAN relaxation (22 atoms, 5×5×5 k-mesh, 5 steps): 21 s on 16 vCPUs (Intel Xeon).", "r²SCAN single point with band energies (22 atoms, 5×5×5 k-mesh, bands at 29 k-points): 20 s on 16 vCPUs (Intel Xeon).", "Together these used 20 vCPU-minutes."]}}